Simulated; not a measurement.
{"formula": "AgAu5Ge", "space_group": "P4/mmm", "property": "relaxed structure and formation energy", "method": {"name": "r²SCAN", "program": "dft", "known_error": "On alloys and other crystals with few anions or none in our tests, it missed measured formation enthalpies by 0.05 eV per atom and volumes by 1.5% on average. Its competing phases and elements may have used any of our builds. Put on one zero, their energies agreed within 0.13 meV per atom in nine of ten, but about one magnetic run in fifty ended in another state."}, "notes": ["A learned potential took the relaxation's first steps, and DFT finished it. No distortion of lower symmetry was looked for, except any that an order of spins or orbitals brings, so the crystal may be unstable against one.", "The values with spin–orbit coupling rest on a further run, with no atom moved. All the others leave it out.", "The hull is built from a list of measured and predicted phases of these elements, in the same method. Most of those were relaxed by a learned potential and then loosely by DFT, which in a few left the potential's cell as it was.", "In our tests the cohesive energies of 22 transition metals missed by 0.4 eV per atom on average, and a compound carries its elements' errors in proportion.", "The states at the Fermi level are averaged over about 0.1 eV.", "A label such as Au1 counts that element's sites, in the structure's order.", "The formation energy is relative to fcc Ag, fcc Au and diamond Ge.", "Our list of phases has no other structure of this formula, so none was compared."], "structure": {"cell": {"a": 4.286, "c": 6.946}, "sites": [["Ag", "1a", 0, 0, 0], ["Au", "1c", 0.5, 0.5, 0], ["Au", "4i", 0, 0.5, 0.281], ["Ge", "1d", 0.5, 0.5, 0.5]], "relaxed_in": "r²SCAN", "before_relaxation": {"source": "a calculated one from the Alexandria database", "space_group": "P4/mmm", "cell": {"a": 4.302, "c": 7.132}, "sites": [["Ag", "1a", 0, 0, 0], ["Au", "1c", 0.5, 0.5, 0], ["Au", "4i", 0, 0.5, 0.281], ["Ge", "1d", 0.5, 0.5, 0.5]]}}, "values": {"formation_energy_eV_per_atom": 0.02, "energy_above_hull_meV_per_atom": 55, "cohesive_energy_eV_per_atom": 3.39, "band_gap_eV": 0.0, "states_at_fermi_level_per_eV_per_atom": 0.28, "unenhanced_sommerfeld_coefficient_mJ_per_K2_per_mol_of_atoms": 0.66, "density_g_per_cm3": 15.16, "volume_Å3_per_atom": 18.23, "magnetic_order": "none", "formation_energy_with_spin_orbit_eV_per_atom": 0.022, "band_gap_with_spin_orbit_eV": 0.0, "states_at_fermi_level_with_spin_orbit_per_eV_per_atom": 0.29, "dimensions_of_bonding": 3, "is_polar": false, "nearest_neighbours_Å": {"Au–Ge": 2.63, "Ag–Au": 2.9, "Au–Au": 2.9}, "neighbours": {"Ag": "12 Au (8 at 2.90 and 4 at 3.03 Å) [cuboctahedron]", "Au1": "8 Au at 2.90 Å and 4 Ag at 3.03 Å", "Au2": "2 Ge at 2.63 Å (109° apart), 2 Ag at 2.90 Å and 7 Au (2 at 2.90, 4 at 3.03 and 1 at 3.04 Å)", "Ge": "8 Au at 2.63 Å [cube]"}, "lowest_mixture_of_other_formulas": [{"formula": "AgAu8", "space_group": "I4/mmm", "share_of_atoms": 0.514, "formation_energy_eV_per_atom": -0.028, "structure_is_from": "Alexandria"}, {"formula": "AgAu3", "space_group": "Pm-3m", "share_of_atoms": 0.343, "formation_energy_eV_per_atom": -0.06, "structure_is_from": "the Materials Project"}, {"formula": "Ge", "share_of_atoms": 0.143}], "energy_above_that_mixture_meV_per_atom": 55}, "notes_on_the_results": {"notes": ["No lower state came from starting with parallel spins."]}, "run_times": {"relaxation_and_ground_state": ["The learned potential PET-MAD, first guess at the structure, which DFT may not use (7 atoms): 11 s on 4 vCPUs (Intel Xeon).", "r²SCAN single point, 5 runs (7 atoms): from 7 s (294 k-points, light settings) to 15 s (640 k-points) on 4 vCPUs (AMD EPYC), summing to 54 s.", "r²SCAN relaxation (7 atoms, 294 k-points, 7 steps): 18 s on 4 vCPUs (AMD EPYC).", "r²SCAN relaxation (7 atoms, 640 k-points, 8 steps): 12 s on 16 vCPUs (AMD EPYC).", "r²SCAN single point with band energies (7 atoms, 384 k-points, bands at 179 k-points): 15 s on 4 vCPUs (AMD EPYC).", "r²SCAN single point with density of states (7 atoms, 245 k-points, 1,960-point k-mesh for the density of states): 16 s on 4 vCPUs (AMD EPYC).", "r²SCAN+SOC single point with density of states (7 atoms, 245 k-points, 1,960-point k-mesh for the density of states): 23 s on 16 vCPUs (AMD EPYC).", "Together these used 17 vCPU-minutes."]}}